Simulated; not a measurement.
{"formula": "BaMg5As4", "space_group": "P-3m1", "property": "band gap", "method": {"name": "HSE06, without phonons or spin–orbit coupling, but for the values that name the coupling", "program": "dft", "known_error": "In our tests on 150 semiconductors to which it gave 1 to 4 eV, HSE06 missed the measured gap by 0.3 eV on average, and was up to about 1 eV too narrow in ionic ones."}, "structure": {"cell": {"a": 4.373, "c": 14.499}, "sites": [["Ba", "1a", 0, 0, 0], ["Mg", "1b", 0, 0, 0.5], ["Mg", "2d", "1/3", "2/3", 0.2051], ["Mg", "2d", "1/3", "2/3", 0.6627], ["As", "2d", "1/3", "2/3", 0.3931], ["As", "2d", "1/3", "2/3", 0.8507]], "relaxed_in": "r²SCAN", "starting_structure": "a calculated one, made by putting other elements into a structure from the Materials Project or the Crystallography Open Database and relaxing it with the learned potential PET-OMat"}, "values": {"band_gap_eV": 1.38, "gap_type": "indirect", "valence_top_at": "Γ", "conduction_bottom_at": "L", "least_direct_gap_eV": 1.75, "least_direct_gap_at": "Γ", "band_gap_with_spin_orbit_eV": 1.34}, "ground_state": {"method": "r²SCAN", "program": "dft", "energy_above_hull_meV_per_atom": 27, "band_gap_eV": 1.16, "magnetic_order": "none"}, "notes_on_the_results": {"notes": ["The gap with spin–orbit coupling is HSE06's, less the 0.04 eV that the coupling takes from the gap in r²SCAN on this structure."]}, "run_times": {"this_property": ["HSE06 single point with band energies (10 atoms, 72 k-points, bands at 1 k-point): 22 s on 16 vCPUs (AMD EPYC).", "r²SCAN+SOC single point with band energies (10 atoms, 54 k-points, with a search for the band edges over many further k-points): 8 s on 16 vCPUs (AMD EPYC).", "Together these used 8.0 vCPU-minutes.", "Of these, the runs added for a study of the band edges with spin–orbit coupling (methods run: r²SCAN+SOC) used 2.1 vCPU-minutes.", "A calculation may also rest on runs that weren't added for it."]}}